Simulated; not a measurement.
{"formula": "YMgInS4", "space_group": "Imma", "property": "point defect", "of": {"defect": "In on Y's site"}, "method": {"name": "HSE06 supercell at one k-point, with the atoms held where r²SCAN left them after a search in PBEsol, and corrected for its size", "program": "VASP 6.6.1, with our DFT code for the band gap and the permittivities, and pydefect 0.10.1 for the correction", "known_error": "This sort of defect wasn't checked systematically, but donors' levels deeper than 0.1 eV were 0.3 eV from measured ones on average, and anion vacancies' 0.5 eV; it binds localised holes less deeply than our study in r²SCAN, by up to 2 eV in the widest gaps."}, "notes": ["Charges from +4 to −2 were calculated, in a supercell of 56 atoms whose images lie 11.0 Å apart. There, at one mean-value k-point, away from Γ, VASP relaxed 21 defect structures with PBEsol, and then, with r²SCAN, the best at each charge that the defect held. A relaxation stops, often at its first step in the second functional, once it is predicted to gain under 4 meV more in the first or 8 meV in the second, and that gain is counted. One that runs out of steps may have up to 50 meV left. The size correction (after Kumagai and Oba) uses a static permittivity of 12.4 to 12.7 by axis.", "An electron that might trap itself beside it wasn't sought. Only the nearest neighbours are listed, so longer bonds may be left out.", "The remaining notes are on the crystal's structure and ground state.", "The gap in r²SCAN is typically 20 to 30% too narrow, by our tests."], "caution": "Some of these results are doubtful; see the notes after them.", "values": {"host_band_gap_eV": 1.72, "stable_charges": null, "transition_levels": [{"charges": "+3/0", "above_valence_band_eV": null, "below_conduction_band_eV": null}]}, "structure": {"cell": {"a": 7.718, "b": 7.772, "c": 10.917}, "sites": [["Y", "4a", 0, 0, 0], ["Mg", "4c", 0.25, 0.25, 0.25], ["In", "4e", 0, 0.25, 0.6317], ["S", "8h", 0, 0.0213, 0.2485], ["S", "8i", 0.2446, 0.25, 0.0089]], "relaxed_in": "r²SCAN", "starting_structure": "a calculated one from the Alexandria database"}, "ground_state": {"method": "r²SCAN", "program": "our DFT code", "energy_above_hull_meV_per_atom": 28, "magnetic_order": "none"}, "notes_on_the_results": {"notes": ["VASP then ran HSE06 on three of the defect's structures and on the perfect cell, with the atoms held. Those are the states that were stable in r²SCAN or might become so, and the hybrid hasn't tested any other charge. The valence-band top is the perfect cell's highest level, moved by r²SCAN's step from its k-point to the true top, and the gap of 1.7 eV is HSE06's by our DFT code.", "As the Fermi level rises through the gap, the defect's charge seems to go from +3 to 0. (+3/0) isn't settled: at a charge of +2, a further electron may well be held like the one before it, but this method can't show by how much. Whatever that state's energy, the charges +3 and +1 cross 0.20 eV above the valence-band top and 1.52 eV below the conduction-band bottom. The charge of 0 may not be stable at all, since the state at a charge of +2 may lie lower. No negative state was found to be stable in the gap.", "Counting from the valence-band top, the study from r²SCAN's energies, in the same gap, has (+1/0) at 0.09 eV. That study's energy at a charge of +1 isn't plain r²SCAN's, whose self-interaction tends to spread a carrier. The trapped hole's energy is taken from its orbital, as calculated in the same structure without that carrier.", "At a charge of 0, it has 6 S at 2.63 Å, where Y had 6 S at 2.71 Å. At a charge of +3, with one unpaired electron and 80% of the atoms' spin on two S, it has 4 S at 2.39 to 2.49 Å, where Y had 6 S at 2.71 Å (of which 2 S are now 3.43 to 3.69 Å away), and lies 1.0 Å off the site, and one S atom has moved 2.4 Å off its site, and two S have formed a bond of 2.10 Å.", "These further numbers aren't settled. By HSE06's own states, at +3, +1 and 0, (+3/0) lies 0.08 eV above the valence-band top."]}, "run_times": {"this_property": ["Our DFT code, r²SCAN single point (14 atoms, 3×3×3 k-mesh): 11 s on 4 vCPUs (Intel Xeon).", "Our DFT code, HSE06 single point (14 atoms, 48 k-points): 53 s on 16 vCPUs (Intel Xeon).", "Our DFT code, r²SCAN single point with band energies (14 atoms, 4×4×4 k-mesh, bands at 4 k-points): 18 s on 4 vCPUs (Intel Xeon).", "Our DFT code, r²SCAN DFPT Γ-point phonons, permittivity and Born charges with their ground state (14 atoms, 4×4×4 k-mesh, 5×5×5 k-mesh for the density and further k-points of its own for the field's response): 68 s on 16 vCPUs (AMD EPYC).", "pydefect, finite-size charge corrections, 28 runs: 2 to 3 s each on 4 vCPUs, summing to 61 s.", "Its runs, timed or not, include those on the perfect crystal, and the semilocal search for the defect's structures."]}}